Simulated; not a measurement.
{"film": "amorphous In–Zn oxide (In:Zn = 1:5)", "defect": "one added H", "method": "Plane-wave PAW DFT in VASP 6.6.1, with the potentials In_d, Ga_d_GW, Zn, O and H, at 450 eV, in a periodic amorphous cell of about 72 metal atoms, made self-consistent at the one k-point (¼, ¼, ¼). Each run begins with a rough one in PBEsol, which in a charged cell gives a BRMIX warning, as it starts from neutral atoms. Every run is a single point at a structure that r²SCAN relaxed in our DFT code, in a cell that a learned potential had quenched. A defect's structure is a minimum from a search about one site. It needn't be the lowest there, nor its charge the stable one. The cell has one defect for about 100 O, and a uniform background cancels any charge. Its O are matched to the perfect film's by the least movement, which also names any vacant site, and a distance from the defect is from the nearest of that site and its H. r²SCAN and LAK are meta-GGAs, and HSE06 is a screened hybrid. A shift is a core electron's binding energy, as XPS sees it, less its element's mean in the perfect cell. An initial-state shift has no hole, and is that of the depth of r²SCAN's 1s level, for the metals too. A shift with the hole comes from the cost in total energy of taking an electron from one atom's O 1s, In 3d, Ga 2p or Zn 2p shell and out of the cell, while the valence electrons relax, without spin, and the atoms and the other core electrons are held. That cost less the 1s level's depth is set against its mean over eight O, or two atoms of that metal, drawn at random from the perfect cell, and the difference is added to the initial-state shift. A defect's cell is aligned with the perfect one on the levels of the half of the atoms that lie furthest from the defect. The atoms described are any hydroxyl's O, the nearest metal to any H on metal and, where electrons are trapped, the nearby metal or pair of metals whose spheres gain most s electrons in r²SCAN. Beside an H, those must also match the metals that hold the electrons in our DFT code. If that leaves no O or no metal, the most changed one is added, which is that within 4 Å whose 1s level the defect moves most, up or down. In, Ga and Zn count as bonded to O within 2.65, 2.35 and 2.5 Å, and to H within 2.45, 2.2 and 2.25, and H to O within 1.3.", "film's_making": "The film is modelled by 6 cubic, periodic and stoichiometric cells of 150 atoms, with no surface and no hydrogen of their own. A learned potential cooled each from a melt, at 30 K/ps from 1,900 to 700 K, at no pressure. Most compositions were cooled more slowly, but those like this one then tend to crystallise. 2 more of this film's cells were dropped for beginning to crystallise. r²SCAN relaxed the cells to zero pressure, though a cube keeps a shear stress of about 1 GPa, and aged them: it put a vacancy (neutral, and +2) or a proton at each O, or a hydride beside each metal atom, relaxed, undid that and relaxed again, and kept any form that was over 0.04 eV lower with no O–O or metal–metal bond. A wider search can still find lower ones. A sputtered or ALD film isn't made so, and its structure may differ.", "known_errors": "An initial-state shift can have the wrong sign beside a defect: in our first 450 or so defects, r²SCAN's hole added 0.4 to 1.0 eV at a hydroxyl, and took 0.3 to 1.0 eV from a metal with trapped electrons, 0.2 ± 0.1 from a hydride's metal and 0.1 ± 0.2 from an O beside a vacancy. Beside a charged defect that was alone, with no free carriers, the shifts would be roughly 0.2 eV higher for each positive charge and lower for each negative one, which can be 100% of them, and that isn't added. The few drawn atoms leave the zero of the shifts with a hole unsure by about 0.04 eV, or 8% of a shift of 0.5 eV. In five defects' cells, a cutoff of 600 eV or four k-points moved r²SCAN's shifts by at most 0.01 eV, or 2% of their mean size. Between gases, such shifts were within about 5% of those of PySCF with all electrons, though each metal had only two or three gases. No larger cell was tried, and no second code has repeated a film.", "lab_check": "Against hydroxyls' measured O 1s shifts in eight crystalline hydroxides and oxyhydroxides, r²SCAN's were 14% (0.16 eV) off on average, mostly too small, which passes our bar of 25%. LAK's and HSE06's were 12% off. In amorphous InGaZnO₄, ZnGa₂O₄ and ZnAl₂O₄, seven separations of O 1s from a metal's line, less the same in that metal's own oxide, were 92% (0.23 eV) off in r²SCAN, which misses that bar, though the sources themselves scatter by 0.1 to 0.3 eV. The shifts of metal–metal bonds in GaSe and InSe had the right sign and were 33% too small, but are too few for a test. No shift at a vacancy or a hydride was checked.", "series": "XPS shifts: added H atoms in amorphous In–Zn oxide (In:Zn = 1:5)", "cell": {"name": "cell 2, site 94", "atoms_with_no_defect": "In12 Zn60 O78", "side_Å": 12.24, "film's_density_g/cm³": 5.92}, "charge": "−1", "hydrogen_is": "a hydroxyl", "atoms_within_4_Å_of_the_defect_or_described_below,_by_their_numbers_in_this_cell,_xyz_in_Å": "H 150: 0.00 0.00 0.00; O 102: -0.86 -0.48 -0.19; O 94: 1.31 0.59 0.74; Zn 39: -0.31 -2.01 0.97; Zn 25: 0.20 2.27 0.51; Zn 36: -2.48 0.54 0.48; Zn 71: 2.58 0.47 -0.68; O 100: -1.36 1.55 1.81; O 127: 0.00 2.44 -1.54; Zn 58: -1.77 -1.32 -1.86; O 84: 1.73 -0.09 -2.36; O 125: 0.31 -1.29 2.71; Zn 56: 1.98 -0.34 2.32; O 138: 1.34 -2.89 0.30; In 4: 0.08 0.89 -3.09; Zn 30: -1.02 0.09 3.05; O 83: -1.94 0.55 -2.65; In 0: 1.75 -2.36 -1.79; O 141: -0.30 -2.58 -2.31; Zn 15: -1.97 2.42 -1.85; O 77: 3.40 -1.38 -0.78; O 98: -3.34 1.98 -0.60; O 119: 1.35 3.09 2.03; O 144: -3.64 -0.96 -1.26; In 10: -2.60 -3.24 0.97", "about_this_form": ["In r²SCAN this form's highest filled level lies over the conduction edge or within 0.3 eV of it, so in a larger cell the band may take its electrons.", "Its H is bonded as at charge +1, and metals nearby trap the two further electrons. Except in Ga-rich films with no In, such forms nearly always lie over their site's form at +1 in HSE06, even with the Fermi level at the conduction edge."], "atoms": [{"line": "O 1s of atom 102", "is": "a hydroxyl's O", "neighbours_(and_how_many_O_each_metal_has)": "Zn at 2.00 Å (3 O), Zn at 2.03 Å (4 O), Zn at 2.08 Å (5 O); H at 1.008 Å", "from_the_defect_Å": 1.01, "in_the_perfect_film": "Zn at 1.90 Å (4 O), Zn at 2.03 Å (5 O), Zn at 2.10 Å (5 O), In at 2.12 Å (5 O)", "moved_from_there_Å": 1.27, "initial-state_shift_in_r²SCAN_eV": 0.14, "of_which_the_change_from_the_perfect_film_eV": 0.12, "shift_with_the_hole_eV": {"r²SCAN": 0.65, "LAK": 0.72, "HSE06": 0.58}}, {"line": "In 3d of atom 10", "is": "a metal with a share of the trapped electrons", "neighbours": "O at 2.10, 2.21 and 2.23 Å; nearest metal Zn at 2.60 Å", "from_the_defect_Å": 4.26, "in_the_perfect_film": "O at 2.06, 2.12, 2.13, 2.16 and 2.54 Å; nearest metal Zn at 3.22 Å", "moved_from_there_Å": 0.24, "s_electrons_gained_in_r²SCAN": 0.19, "initial-state_shift_in_r²SCAN_eV": -0.08, "of_which_the_change_from_the_perfect_film_eV": -0.16, "shift_with_the_hole_eV": {"r²SCAN": -0.76, "LAK": -0.77, "HSE06": -0.87}}, {"line": "Zn 2p of atom 39", "is": "a metal with a share of the trapped electrons", "neighbours": "O at 1.98, 1.99 and 2.00 Å; nearest metal In at 2.60 Å", "from_the_defect_Å": 2.25, "in_the_perfect_film": "O at 1.90, 1.94, 1.99 and 2.02 Å; nearest metal Zn at 2.70 Å", "moved_from_there_Å": 0.88, "s_electrons_gained_in_r²SCAN": 0.05, "initial-state_shift_in_r²SCAN_eV": 0.48, "of_which_the_change_from_the_perfect_film_eV": 0.73, "shift_with_the_hole_eV": {"r²SCAN": -0.22, "LAK": -0.33, "HSE06": -0.31}}], "other_atoms_within_4_Å": {"columns": "the atom (and its neighbours), its distance from the defect in Å, its initial-state shift in r²SCAN, and the change in that from the perfect film, in eV", "rows": ["O 94 (Zn3, was Zn4) 1.61 -0.70 -0.47", "Zn 25 (5 O) 2.34 -0.39 -0.17", "Zn 36 (4 O, was 5 O) 2.58 -0.45 -0.26", "Zn 71 (4 O) 2.71 -0.07 -0.07", "O 100 (Zn4) 2.74 -0.27 -0.29", "O 127 (InZn3) 2.89 -0.07 -0.05", "Zn 58 (5 O) 2.89 -0.23 0.12", "O 84 (In2Zn2) 2.93 -0.01 0.02", "O 125 (Zn4) 3.02 0.18 0.11", "Zn 56 (4 O) 3.07 0.08 -0.17", "O 138 (InZn3) 3.20 -0.12 0.04", "In 4 (5 O) 3.21 -0.48 0.09", "Zn 30 (4 O) 3.21 -0.07 -0.02", "O 83 (InZn3) 3.33 -0.75 -0.15", "In 0 (6 O) 3.44 0.15 0.09", "O 141 (InZn3) 3.47 -0.19 0.06", "Zn 15 (4 O) 3.63 -0.17 -0.02", "O 77 (InZn3) 3.75 -0.01 0.10", "O 98 (Zn4) 3.93 0.06 0.07", "O 119 (InZn3) 3.94 -0.04 -0.23", "O 144 (Zn4, was Zn5) 3.97 -0.70 0.08"]}, "initial-state_shifts_in_r²SCAN_of_the_cell's_77_O_other_than_a_hydroxyl's": {"mean_change_from_the_perfect_film_of_the_12_within_4_Å_eV": -0.06, "greatest_eV": {"here": 0.74, "at_the_same_sites_in_the_perfect_film": 0.79}, "number_over_+0.8_eV": {"here": 0, "at_the_same_sites_in_the_perfect_film": 0}}, "rough_addition_to_the_shifts_beside_the_defect_if_it_were_alone,_with_no_background_or_free_carriers,_as_a_point_charge_in_the_film's_calculated_static_permittivity_eV": -0.23, "mean_seconds_for_one_hole_on_16_vCPUs,_with_the_last_two_starting_from_r²SCAN's_orbitals": {"the start in PBEsol": 137, "r²SCAN": 204, "LAK": 322, "HSE06": 1546}, "run_times": ["r²SCAN ground state, with core levels and field gradients, in VASP, 2 runs (150 to 151 atoms): 342 to 463 s each on 16 vCPUs (Intel Xeon).", "single points with a core hole in r²SCAN, then LAK, then HSE06, in VASP, 3 runs (151 atoms): 2,042 to 2,544 s each on 16 vCPUs (AMD EPYC, Intel Xeon).", "LAK ground state, with core levels and field gradients, in VASP (151 atoms): 625 s on 16 vCPUs (AMD EPYC).", "HSE06 ground state, with core levels and field gradients, in VASP (151 atoms): 2,949 s on 16 vCPUs (AMD EPYC)."]}